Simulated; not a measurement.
{"film": "amorphous Ga–Zn oxide (Ga:Zn = 1:5)", "defect": "one added H", "method": "Plane-wave PAW DFT in VASP 6.6.1, with the potentials In_d, Ga_d_GW, Zn, O and H, at 450 eV, in a periodic amorphous cell of about 72 metal atoms, made self-consistent at the one k-point (¼, ¼, ¼). Each run begins with a rough one in PBEsol, which in a charged cell gives a BRMIX warning, as it starts from neutral atoms. Every run is a single point at a structure that r²SCAN relaxed in our DFT code, in a cell that a learned potential had quenched. A defect's structure is a minimum from a search about one site. It needn't be the lowest there, nor its charge the stable one. The cell has one defect for about 100 O, and a uniform background cancels any charge. Its O are matched to the perfect film's by the least movement, which also names any vacant site, and a distance from the defect is from the nearest of that site and its H. r²SCAN and LAK are meta-GGAs, and HSE06 is a screened hybrid. A hyperfine coupling, as ESR or ENDOR sees it, is between the cell's one unpaired electron and a nucleus, with the atoms at rest, scalar relativity and no spin–orbit coupling. It has an isotropic (Fermi contact) part and a dipolar one, and its principal values include both. The core's polarisation is included for O, and left out for the metals. The nuclear g-factors are 5.586 for ¹H, −0.758 for ¹⁷O, 1.231 for ¹¹⁵In, 1.344 for ⁶⁹Ga and 0.350 for ⁶⁷Zn, from PySCF's table. An atom's spin is that within its own sphere, so the atoms' spins add up to less than one, and H's small sphere holds only about 37% of a neutral H atom's. The spread is the share of the atoms over which the spin lies, by the participation ratio of their spins' sizes. The pattern's standard deviation is that in field of all the ESR lines together, resolved splittings included, from the couplings of all the cell's In, Ga and H, taken as those isotopes, over all directions, at a g of 2 and in a much greater field. It isn't one line's width, and where one nucleus gives most of it, ESR may see separate lines. In, Ga and Zn count as bonded to O within 2.65, 2.35 and 2.5 Å, and to H within 2.45, 2.2 and 2.25, and H to O within 1.3.", "film's_making": "The film is modelled by 7 cubic, periodic and stoichiometric cells of 150 atoms, with no surface and no hydrogen of their own. A learned potential cooled each from a melt, at 30 K/ps from 1,900 to 700 K, at no pressure. Most compositions were cooled more slowly, but those like this one then tend to crystallise. 1 more of this film's cells was dropped for beginning to crystallise. r²SCAN relaxed the cells to zero pressure, though a cube keeps a shear stress of about 1 GPa, and aged them: it put a vacancy (neutral, and +2) or a proton at each O, or a hydride beside each metal atom, relaxed, undid that and relaxed again, and kept any form that was over 0.04 eV lower with no O–O or metal–metal bond. A wider search can still find lower ones. A sputtered or ALD film isn't made so, and its structure may differ.", "known_errors": "Such a form is almost never the stable one, and many sites have none. Of about 2,100, 99% lay over the mean of the two neighbouring charges in HSE06, and a neutral H atom by 1.7 to 3.2 eV. In eight small radicals in r²SCAN, each element's largest principal values were on average within 3% of those of PySCF with all electrons. In another, whose spin lies in a p orbital of O, r²SCAN's isotropic part there was 50% too large, and HSE06's 4%. At a Zn with spin in its d shell, the core's term that is left out can exceed the isotropic coupling. In six defects' cells in r²SCAN, four k-points moved the largest isotropic coupling by at most 3%, though in three the gap closed, so a larger cell, which wasn't tried, might not hold the electron so. LAK's and HSE06's values are at r²SCAN's structure, and would differ at their own. No second code has repeated a film.", "lab_check": "Against the largest principal values at ten nuclei, of interstitial Zn in ZnSe, H in CaF₂, muonium in MgO and the radicals ZnH, GaO and InO, HSE06's median miss was 5%, with eight within 30%, which passes our bars of 15% and three quarters. r²SCAN's was 5%, and LAK's 6%. But the only Ga and In among them, in GaO and InO, were 46 and 68% too small in HSE06, 30 and 44% in r²SCAN, and 10 and 12% in LAK. We found no measured coupling of a vacancy, or in a film.", "series": "Hyperfine couplings: added H atoms in amorphous Ga–Zn oxide (Ga:Zn = 1:5)", "cell": {"name": "cell 3, site 146", "atoms_with_no_defect": "Ga12 Zn60 O78", "side_Å": 12.41, "film's_density_g/cm³": 5.27}, "charge": "0", "hydrogen_is": "H on metal", "electrons": "one fewer than O²⁻, OH⁻, H⁻ and H₂ need, as with a neutral H atom or a hole on O", "energy_over_the_mean_of_the_two_neighbouring_charges'_forms_(at_−1,_the_one_that_was_searched_as_H⁻_on_metal)_in_HSE06_in_dft,_which_is_positive_if_this_form_is_never_the_stable_one_eV": 1.94, "spin's_spread": {"r²SCAN": 0.066, "LAK": 0.067, "HSE06": 0.048}, "atom_with_the_most_spin_in_its_sphere": {"r²SCAN": "H 150", "LAK": "H 150", "HSE06": "H 150"}, "nuclei,_which_are_any_H_and_the_atoms_with_the_most_spin_or_contact_density": [{"nucleus": "¹H of atom 150", "neighbours_(and_how_many_O_each_metal_has)": "Zn at 1.82 Å (4 O), Zn at 1.84 Å (4 O); nearest O at 2.49 and 2.49 Å", "spin_in_s,_p_and_d": {"r²SCAN": "0.174 0.000 0.000", "LAK": "0.170 0.000 0.000", "HSE06": "0.219 0.000 0.000"}, "isotropic_coupling_MHz": {"HSE06": 829}, "principal_values_MHz": {"HSE06": [828, 829, 831]}}, {"nucleus": "¹⁷O of atom 147", "neighbours_(and_how_many_O_each_metal_has)": "Zn at 1.98 Å (5 O), Zn at 2.00 Å (4 O), Zn at 2.01 Å (4 O), Zn at 2.01 Å (4 O)", "from_the_defect_Å": 2.49, "in_the_perfect_film": "Zn at 1.95 Å (5 O), Zn at 1.98 Å (4 O), Zn at 1.99 Å (4 O), Zn at 2.02 Å (4 O)", "moved_from_there_Å": 0.08, "spin_in_s,_p_and_d": {"r²SCAN": "0.004 0.108 0.000", "LAK": "0.004 0.114 0.000", "HSE06": "0.004 0.119 0.000"}, "isotropic_coupling_MHz": {"HSE06": -24.9}, "principal_values_MHz": {"HSE06": [-2.1, -2.2, -70.5]}}, {"nucleus": "¹⁷O of atom 145", "neighbours_(and_how_many_O_each_metal_has)": "Zn at 1.91 Å (4 O), Zn at 1.92 Å (5 O), Zn at 1.96 Å (4 O), Zn at 2.22 Å (5 O)", "from_the_defect_Å": 2.51, "in_the_perfect_film": "Zn at 1.90 Å (4 O), Zn at 1.91 Å (5 O), Zn at 1.93 Å (4 O), Zn at 2.32 Å (5 O)", "moved_from_there_Å": 0.1, "spin_in_s,_p_and_d": {"r²SCAN": "0.002 0.080 0.000", "LAK": "0.002 0.082 0.000", "HSE06": "0.003 0.084 0.000"}, "isotropic_coupling_MHz": {"HSE06": -14.7}, "principal_values_MHz": {"HSE06": [1.5, 1.7, -47.3]}}, {"nucleus": "⁶⁷Zn of atom 66", "neighbours": "O at 1.97, 1.98, 2.01 and 2.04 Å; H at 1.82 Å; nearest metal Zn at 2.82 Å", "from_the_defect_Å": 1.82, "in_the_perfect_film": "O at 1.96, 1.97, 1.99 and 1.99 Å; nearest metal Zn at 2.83 Å", "moved_from_there_Å": 0.24, "spin_in_s,_p_and_d": {"r²SCAN": "-0.010 -0.002 0.075", "LAK": "-0.011 -0.004 0.079", "HSE06": "-0.011 -0.001 0.065"}, "isotropic_coupling_MHz": {"HSE06": -52.3}, "principal_values_MHz": {"HSE06": [-38.1, -51.8, -67.0]}}, {"nucleus": "⁶⁷Zn of atom 50", "neighbours": "O at 1.96, 1.97, 1.98 and 2.05 Å; H at 1.84 Å; nearest metal Zn at 2.89 Å", "from_the_defect_Å": 1.84, "in_the_perfect_film": "O at 1.93, 1.93, 1.98 and 2.01 Å; nearest metal Zn at 2.83 Å", "moved_from_there_Å": 0.17, "spin_in_s,_p_and_d": {"r²SCAN": "-0.009 -0.003 0.063", "LAK": "-0.010 -0.004 0.067", "HSE06": "-0.010 -0.001 0.054"}, "isotropic_coupling_MHz": {"HSE06": -46.7}, "principal_values_MHz": {"HSE06": [-31.7, -53.5, -55.0]}}, {"nucleus": "⁶⁷Zn of atom 42", "neighbours": "O at 1.92, 1.98, 2.01, 2.22 and 2.41 Å; nearest metal Ga at 2.93 Å", "from_the_defect_Å": 2.65, "in_the_perfect_film": "O at 1.91, 1.95, 2.01, 2.22 and 2.48 Å; nearest metal Ga at 2.96 Å", "moved_from_there_Å": 0.06, "spin_in_s,_p_and_d": {"r²SCAN": "-0.002 -0.002 0.000", "LAK": "-0.002 -0.003 0.000", "HSE06": "-0.002 -0.003 -0.001"}, "isotropic_coupling_MHz": {"HSE06": -8.3}, "principal_values_MHz": {"HSE06": [-8.0, -8.4, -8.4]}}, {"nucleus": "⁶⁷Zn of atom 17", "neighbours": "O at 1.89, 2.00, 2.01 and 2.05 Å; nearest metal Zn at 2.82 Å", "from_the_defect_Å": 2.89, "in_the_perfect_film": "O at 1.89, 1.98, 2.00 and 2.05 Å; nearest metal Zn at 2.83 Å", "moved_from_there_Å": 0.01, "spin_in_s,_p_and_d": {"r²SCAN": "-0.001 -0.001 0.002", "LAK": "-0.001 -0.001 0.002", "HSE06": "-0.001 -0.001 0.001"}, "isotropic_coupling_MHz": {"HSE06": -4.8}, "principal_values_MHz": {"HSE06": [-4.5, -4.9, -5.0]}}], "ESR_pattern's_standard_deviation_mT": {"whole": {"r²SCAN": 12.0, "LAK": 11.6, "HSE06": 14.8}, "without_the_nucleus_that_adds_most": {"r²SCAN": 0.4, "LAK": 0.5, "HSE06": 0.4}}, "run_times": ["r²SCAN single point with spin, and hyperfine couplings, in VASP (151 atoms): 1,203 s on 16 vCPUs (AMD EPYC).", "LAK single point with spin, and hyperfine couplings, in VASP (151 atoms): 1,274 s on 16 vCPUs (Intel Xeon).", "HSE06 single point with spin, and hyperfine couplings, in VASP (151 atoms): 3,529 s on 32 vCPUs (AMD EPYC)."]}